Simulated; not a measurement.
{"formula": "Ag6IrF12", "space_group": "R-3", "property": "Mössbauer parameters", "of": {"nucleus": "193Ir"}, "method": {"name": "r²SCAN", "program": "dft", "known_error": "These runs use the DFT code's usual PAW data, as the ground state did."}, "notes": ["The hyperfine field rests on the calculated magnetic order, leaves out its orbital and dipolar parts, which can be as large, and isn't given as a value. It has hardly been tested at this nucleus, and may be several times off.", "Spin–orbit coupling is left out, which can move the gradients at and beside Ir. In our tests it moved some heavy elements' by next to nothing, and Bi's in Bi₂Se₃ by over half.", "The gradients are those of the magnetic state, whose order, uneven filling of the orbitals or slight distortion can give a site a gradient or an asymmetry that the structure's symmetry forbids.", "The gradient at Ir depends on how its open d shell is filled, which spin–orbit coupling, left out here, can change. In our tests on four salts of Fe with nearly degenerate d orbitals, the splittings were mostly 1.6 to 3 times too large.", "The remaining notes are on the crystal's structure and ground state.", "Without a U, r²SCAN can turn an insulating oxide or halide with moments into a metal.", "The magnetic orders were compared without spin–orbit coupling, which is strong on Ir, and can change which is lowest.", "r²SCAN can give a metal moments that are too large, or that the real one lacks, and can choose the wrong order."], "caution": "The crystal's structure or ground state is in some doubt; see the notes after the results.", "structure": {"cell": {"a": 10.037, "c": 9.741}, "sites": [["Ag", "18f", 0.0386, 0.2497, 0.6487], ["Ir", "3a", 0, 0, 0], ["F", "18f", 0.0197, 0.2273, 0.395], ["F", "18f", 0.0559, 0.1841, 0.8932]], "relaxed_in": "r²SCAN", "starting_structure": "a calculated one from the Open Quantum Materials Database"}, "values": {"sites": {"Ir": {"isomer_shift_mm_per_s": -1.78, "quadrupole_splitting_mm_per_s": 2.07, "Vzz_1e21_V_per_m2": 13.4, "asymmetry": 0, "Vzz_axis": "along c", "contact_hyperfine_field_T": null}}}, "ground_state": {"method": "r²SCAN", "program": "dft", "energy_above_hull_meV_per_atom": 0, "magnetic_order": "ferromagnetic", "kind_of_order_is_decided_in_this_method": false}, "notes_on_the_results": {"notes": ["The parameters are for atoms at rest. Velocities are for the γ ray of 73 keV. The splitting has the sign of eQVzz, for the ground level's tabulated quadrupole moment Q of +751 mb (Stone, IAEA, INDC(NDS)-0833, 2021).", "At Ir the calculation gives a contact hyperfine field of −25.5 T, counted as positive along the crystal's net spin moment.", "By Löwdin's projections in the DFT code, Ir's d orbitals hold 6.75 electrons, and dxy + dx²−y² − (dxz + dyz)/2 − dz² is +0.02, with z along the axis of Vzz. These counts move charge from anions to cations, so they compare only between sites with like neighbours, and to about 0.03 electron. A positive imbalance makes Vzz more positive, but uneven p orbitals, which aren't counted, often outweigh it.", "The isomer shift is against Ir metal, from the density at the nucleus by a straight line that is fitted to the measured shifts of 7 sites. So few sites make the known error itself unsure, and five of them are complex ions, which we calculated in salts of our own choice.", "The remaining notes are on the crystal's structure and ground state.", "The magnetic order is undecided, since the lowest states are too close to rank with confidence.", "The Ir ions lie on a symmetry axis and, by a rough count from the net moment, may have their d level partly filled, and no run started from a Jahn–Teller distortion that alternates from ion to ion. So r²SCAN could have missed a gap that needs such a distortion, or an order of the orbitals or charges."]}, "run_times": {"this_property": ["r²SCAN single point with electric field gradients (19 atoms, 800 k-points, spin-polarised): 88 s on 16 vCPUs (Intel Xeon).", "r²SCAN single point with electric field gradients on a coarser k-mesh as a check (19 atoms, 320 k-points, spin-polarised): 84 s on 16 vCPUs (Intel Xeon).", "r²SCAN single point (19 atoms, 324 k-points, spin-polarised): 71 s on 16 vCPUs (AMD EPYC).", "Together these used 65 vCPU-minutes."]}}